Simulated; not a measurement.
{"formula": "GdFeO3", "space_group": "Pnma", "property": "the optical frequencies, with the atoms that move in each", "method": {"name": "lattice dynamics at Γ, starting from the crystal as relaxed in r²SCAN+D4", "program": "our DFT code", "run_in": "r²SCAN+D4", "as_run": ["Our DFT code calculated the vibrations at Γ from displacements in r²SCAN+D4, for the relaxed crystal, in its magnetic order and averaged over that order's domains."], "in_general": "The harmonic frequencies at the zone centre of the primitive cell are calculated in the ground state's own method and magnetic order, for a metal or an insulator. They leave out the longitudinal shift, anharmonicity and the rest of the zone, so they can't show that a crystal is stable. Against 15 or more crystals' measurements, r²SCAN's and HSE06's highest frequency was typically 2 or 3% off, more if soft. Our DFT code gives the force constants, or VASP the forces on displaced atoms, from which our own scripts take them. The scripts impose the crystal's symmetry and the acoustic sum rule, and find the modes."}, "notes": ["Our DFT code calculated the vibrations at Γ from displacements in r²SCAN+D4, for the relaxed crystal, in its magnetic order and averaged over that order's domains."], "values": {"lowest_optical_vibration_at_Γ_in_cm⁻¹": 82, "highest_vibration_at_Γ_without_the_longitudinal_shift_in_cm⁻¹": 631}, "structure": {"cell": {"a": 5.605, "b": 7.64, "c": 5.321}, "sites": [["Gd", "4c", 0.065, 0.25, 0.4831], ["Fe", "4a", 0, 0, 0], ["O", "4c", 0.4668, 0.25, 0.6026], ["O", "8d", 0.1984, 0.5532, 0.6965]], "relaxed_in": "r²SCAN+D4", "starting_structure": "a measured one from the Crystallography Open Database"}, "notes_on_the_results": {"notes": ["Optical vibrations at Γ in cm⁻¹, each with the element that has the largest share of its kinetic energy: 82 (84% Gd), 97 (79% Gd), 106 (78% Gd), 108 (98% Gd), 110 (97% Gd), 129 (97% Gd), 137 (91% Gd), 150 (89% Gd), 155 (71% Fe), 158 (99% Gd), 160 (64% Fe), 163 (50% O), 173 (36% Gd), 186 (61% Fe), 191 (95% Fe), 231 (59% O), 233 (60% Fe), 234 (64% O), 245 (95% O), 251 (91% O), 252 (69% Fe), 276 (64% Fe), 286 (64% O), 289 (99% O), 294 (88% Fe), 295 (65% Fe), 298 (78% Fe), 319 (97% O), 319 (73% O), 329 (100% O), 329 (87% O), 330 (56% O), 339 (85% O), 340 (63% Fe), 347 (97% O), 350 (98% O), 378 (84% O), 396 (98% O), 398 (100% O), 405 (99% O), 406 (100% O), 411 (87% O), 457 (100% O), 472 (99% O), 476 (100% O), 484 (95% O), 485 (98% O), 486 (98% O), 511 (98% O), 512 (97% O), 526 (85% O), 528 (98% O), 529 (100% O), 540 (98% O), 585 (98% O), 600 (100% O), 631 (100% O). In a polar crystal these are the transverse frequencies.", "Each element's frequency in cm⁻¹, if one of its atoms moved in every primitive cell, all in step, with the other atoms held, as a root mean square over sites and directions: Gd 145, Fe 257 and O 415. The root mean square of all the frequencies at Γ, with the three acoustic ones as zero, is 347 cm⁻¹."]}, "run_times": {"this_calculation": ["Our DFT code, r²SCAN+D4 finite-difference Γ-point phonons with their ground state (20 atoms, 72 k-points, spin-polarised): 16 min on 16 vCPUs (AMD EPYC)."]}}